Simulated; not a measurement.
{"material": "amorphous Si₂₆Te₇₄", "nominal_atomic_percent": {"Si": 26.0, "Te": 74.0}, "how_its_cells_were_made": "A learned potential (a NEP) cooled 6 melts of about 100 atoms (starting temperature 1200 K) at 0.7 K/ps, under 0.3 GPa, and another, PET-MAD, annealed them. VASP, in r²SCAN+rVV10 without spin, then relaxed each glass's atoms and volume at 0 K. The melts were cooled under a load, which was chosen to bring six trial glasses near their measured densities. So fast a quench leaves more disorder than a real glass has, and the composition may really crystallise or unmix.", "cell": "Number 5 of 6. One cell's values scatter about the glass's.", "atoms_in_the_cell": {"Si": 26, "Te": 74}, "structure": {"method": "A learned potential's quench, last relaxed in r²SCAN+rVV10 by our DFT code.", "cubic_cell_side_angstrom": 15.381, "positions_angstrom": {"Si": [[11.52, 11.81, 8.88], [4.26, 4.3, 3.92], [2.07, 10.93, 0.16], [9.89, 12.22, 5.35], [4.37, 5.57, 12.8], [14.16, 7.4, 13.12], [0.85, 15.02, 4.09], [11.28, 7.26, 2.96], [13.23, 1.15, 11.7], [9.38, 3.32, 7.58], [12.48, 4.97, 6.11], [8.64, 14.38, 3.33], [6.37, 10.21, 6.15], [12.98, 13.28, 10.0], [4.52, 11.95, 13.7], [4.01, 2.47, 11.04], [8.08, 11.5, 12.71], [13.5, 4.27, 12.63], [4.1, 7.37, 4.91], [7.01, 7.25, 11.3], [1.0, 12.66, 1.32], [6.04, 1.63, 8.22], [2.41, 2.9, 4.43], [0.41, 0.56, 2.01], [14.01, 9.78, 0.95], [7.05, 13.91, 0.21]], "Te": [[14.06, 0.31, 5.18], [0.86, 8.21, 12.01], [5.39, 14.93, 9.63], [5.85, 8.43, 7.82], [1.32, 2.97, 2.09], [13.93, 12.31, 0.8], [9.59, 4.82, 0.32], [5.73, 12.56, 6.79], [8.91, 10.06, 6.19], [8.52, 3.1, 5.2], [9.31, 1.23, 2.34], [1.95, 14.78, 0.38], [8.42, 1.56, 9.08], [4.66, 6.72, 10.59], [3.0, 0.54, 5.05], [0.96, 8.78, 0.87], [2.51, 7.72, 6.83], [2.91, 0.24, 10.59], [13.37, 0.51, 1.89], [3.09, 6.29, 2.86], [5.68, 2.92, 2.32], [11.85, 2.5, 13.36], [7.08, 7.86, 13.78], [11.77, 0.1, 9.94], [5.23, 14.36, 13.94], [8.9, 5.66, 8.42], [7.98, 9.02, 9.79], [9.16, 8.31, 2.12], [8.68, 0.42, 15.12], [8.68, 14.35, 5.87], [14.12, 4.48, 4.24], [10.32, 12.52, 2.89], [13.51, 5.97, 8.17], [0.81, 3.97, 6.11], [6.29, 13.85, 2.61], [7.82, 5.88, 2.12], [11.83, 2.77, 7.25], [15.28, 13.49, 8.89], [4.56, 10.78, 0.58], [4.45, 3.47, 8.74], [12.85, 9.28, 3.2], [6.17, 4.05, 13.88], [0.03, 11.03, 6.78], [5.63, 5.52, 5.66], [11.99, 5.16, 1.7], [2.86, 10.71, 9.75], [3.03, 11.98, 7.27], [3.89, 3.21, 0.21], [0.45, 8.57, 5.24], [8.56, 5.25, 11.16], [12.01, 9.46, 9.7], [8.12, 11.64, 15.22], [14.82, 14.87, 12.73], [0.26, 9.69, 9.46], [9.09, 12.53, 9.21], [13.39, 12.54, 12.38], [14.7, 2.98, 10.78], [6.24, 1.93, 12.12], [12.29, 6.31, 11.79], [9.56, 9.49, 12.31], [12.58, 8.8, 14.51], [13.37, 8.59, 7.28], [2.46, 3.94, 12.45], [2.07, 11.71, 13.11], [9.18, 13.57, 11.78], [10.62, 6.5, 5.33], [12.15, 12.21, 6.46], [1.37, 12.54, 3.81], [5.77, 10.97, 11.76], [5.21, 9.46, 4.02], [15.01, 5.34, 14.37], [4.35, 7.4, 14.48], [15.29, 0.61, 7.71], [6.16, 1.62, 5.64]]}}, "density": {"method": "The volume that VASP's r²SCAN+rVV10 gave after the learned potential's quench.", "known_error": "It was about 4% under the measured density in 32 chalcogenide glasses and films.", "g_per_cm3": 4.64}, "thermal_conductivity": {"method": "Calculated by the harmonic theory of Allen and Feldman, in r²SCAN+rVV10 without spin, by our plane-wave PAW DFT code. That relaxed the cell's atoms again at its volume, to 0.003 eV/Å, and found its force constants by perturbation theory, at 300 eV and Γ. They were interpolated to 4×4×4 wavevectors. The long-ranged forces of the Born charges are left out in this cell, where the filled and empty levels at that k-point, which may be a defect's, lie within 0.5 eV, and the levels there are smeared by 0.05 eV. A mode's diffusivity sums its couplings to the others by the heat flux, and we gave that sum's delta function a Gaussian's standard deviation of 0.31 meV, which is four spacings of the lower half of the modes. The modes have Bose–Einstein statistics, and the structure is frozen at every temperature. Anharmonicity, the long free paths of sound waves, any electrons' heat and a film's interfaces are left out.", "known_error": "It usually reads low, and it failed its check on changes. For about 35 chalcogenide glasses and films at room temperature, it gave a median of about 0.75 of the measured value, and 0.6 to 1.15 for eight in ten. Most bulk selenides read about 0.7, as did Ge₂Sb₂Te₅, the best-measured film, while one laboratory's films and two Te-rich glasses mostly read high. It followed the changes among bulk Ge–Ga–Se glasses, but among like tellurides it did worse than assuming none. Other temperatures are unchecked, and many such glasses soften or crystallise below 600 K.", "at_300_k_w_per_m_k": 0.114, "along_x_y_and_z_at_300_k_w_per_m_k": [0.105, 0.127, 0.112], "by_temperature_w_per_m_k": {"100 K": 0.105, "150 K": 0.11, "200 K": 0.112, "250 K": 0.114, "300 K": 0.114, "400 K": 0.115, "500 K": 0.116, "600 K": 0.116}}, "run_times": ["r²SCAN+rVV10 relaxation, perturbation theory and Allen–Feldman sums in our DFT code (100 atoms): 2,482 s on 16 vCPUs (AMD EPYC)."]}